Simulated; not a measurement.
{"film": "Cu", "face": "Cu(111)", "precursor": "Cu(P(CH3)3)Cp", "co_reactants": ["H2"], "abbreviations": {"CpH": "cyclopentadiene, C5H6", "Cp": "cyclopentadienyl, C5H5"}, "about": "A calculated cycle of thermal atomic layer deposition (ALD), in growth on one face of the film itself, so it says nothing of nucleation on another material. Its values are calculated, and use a measurement only where they say so. The precursor and the process may never have been tried, and volatility wasn't calculated. * marks an adsorbed species, (g) a gas and (s) a solid. Formulas show which atoms are joined, and no multiple bonds.", "caveat": "In rev-vdW-DF2's tests of this slab with Cl, CO and an adatom, a finer k-mesh than the energies' moved an energy of adsorption by up to 0.02 eV (1.4%), a wider cell (where the site was the same) by 0.03 eV (2.2%), and more held layers by 0.04 eV (3.0%), where the percentages are of those energies' mean size.", "series": ["Thermal ALD on Cu(111) with H2, in which the metal's precursor changes", "Thermal ALD on Cu(111) from Cu(P(CH3)3)Cp, in which the co-reactant changes", "Thermal ALD from Cu(P(CH3)3)Cp and H2, in which the film or its face changes"], "conditions": "Cu(P(CH3)3)Cp at 10 Pa for 2 s, then H2 at 100 Pa for 10 s, each followed by 5 s in vacuum.", "method": {"slab": "The slab was cut from the crystal at rev-vdW-DF2's lattice (a = 3.608 Å), and is 6.2 Å thick, with its lowest 50% of atoms held.", "dft": "Plane-wave PAW DFT in our DFT code. Each adsorbed fragment and each step was calculated alone on a slab about 11 to 14 Å wide. Learned potentials proposed poses and paths, and rev-vdW-DF2 gave the structures and the adsorbates' harmonic vibrations. r²SCAN+rVV10, optB88-vdW and RPBE are single points on those. optB88-vdW is close kin to rev-vdW-DF2, so their agreement shows little. RPBE has no dispersion, and can leave a molecule unbound on those structures, which acts as a false barrier to its landing, so its kinetics means little for bulky precursors.", "network": "The steps were listed by rule: the loss of each ligand, the scissions of small fragments, chosen transfers of H and of ligands, and the ways to volatile products. A step outside that list may be faster. A metal complex or silane that any of our cycles doses is taken only in the pose in which it lands, even where a step makes it on the face. Some have a form that is lower by 0.2 to about 2 eV, so such a step can be far too slow. A larger ligand breaks down only by the one or two routes that a rough search with the learned potential PET-MAD found easiest, and takes H in one order. That choice matters: for one Ru precursor, adding other cycles' carbon fragments cut the growth 7 to 600 times, and the precursor's own deposition thousands of times.", "rates": "Harmonic transition-state theory, on the adsorbates' own modes less a saddle's lowest, with those under 50 cm⁻¹ raised to that, and ideal gases with their full entropy. There's no tunnelling, and equivalent paths count once. Diffusion and a molecule's landing in its adsorbed state are assumed to have no barrier. An atom joins or leaves a solid, with no barrier, as a bare adatom. On a flat face a lone one usually lies well above the solid, so the last ligand may leave more easily at a real step or island. A metal atom can also do so with one of the face's O, as at a kink, and in a further run with one halogen. Either can give etching, which may or may not be real. Where DFT's layers of a compound film's own elements, or of Al or Zn, gather into islands, atoms also pass straight between those and the solids, which can speed etching as well as growth, though a step's values are a lone adatom's. Other atoms first have to leave theirs.", "simulation": "Our own mean-field rate equations, with 15 sites a nm² and nothing fitted to measurements, ran from the clean face for up to 100 cycles. Residues can go on building up for thousands, so even a growth that isn't marked as still changing may later fall, or stop. By-products never return, one with a metal, Si or B but no C or H leaves no faster than its vapour pressure in that functional allows (where it isn't also a reactant, and the calculated solids and 100 Pa of O2 can make it up; RPBE's is often many powers of ten above the others', and can give false etching), and the face keeps its structure. In a cycle, residues stay on top and block the face, and a solid that their chemical potentials favour is only noted. The precursor was also run by itself, on the steps that all its cycles on this face share, and once more with its metal's carbides, nitrides, oxides and phosphides free to grow and one atomic layer of the film within reach. Any carbon of its own can also become graphite, with no barrier, in a third such run, and in no other. In those three its own O, and its N except on a nitride, are crowded as its other fragments are. No other solid has a surface of its own, so the model can miss the growth of an oxide that ends a real window. The cycles ended sooner only where they repeated exactly, or were very slow to integrate. Any others are marked as still changing if their deposit varied by over 5% plus 0.005 atoms a nm² in the last 30, unless they swing. A swing's mean can depend on the time steps. Bare foreign adatoms that are under 1e-20 a site name no solid, unless the face also holds islands of them, or bare carbon chains.", "crowding": "A fragment's binding weakens as in DFT's layers of it, or of one with the same two or more atoms other than H, and steeply beyond the densest, which a small cell can make too sharp for a large ligand. Any other, and NH3, is raised by the layer's spreading pressure times its van der Waals footprint, and if it's volatile by at most its binding. Any attraction in DFT's layers is left out, unless single atoms gather into islands. A gas with a calculated vapour pressure counts as volatile above 1e-4 Pa, a sharp switch that can itself start or stop the growth. Only this cycle's own layers lend their curves, so another cycle on this face may crowd the same fragment differently. A molecule that may lie on top of the layer takes almost no room, so one that evaporates slowly can pile up past a layer. A metal complex's saddle is raised as its reactants are, and any other by the mean of its two sides. There are no hydrogen bonds between unlike species, so NH3 and H2O are hindered too much. In 5678 of our rev-vdW-DF2 calculations of a fragment or a saddle in a layer of another, made after this rule was chosen, the mean rise was 0.52 eV, and 0.80 eV by this rule, whose mean error was 0.50 eV (77% of the rises' mean size). 40% of those layers were of O, CO, Cl or F, and 75% on pure metals. A full layer can jam, since a step's products need their whole size in it, which can give a false lack of growth. Growth can be very sensitive to those sizes: making one residue 7% smaller cut one cycle's a hundredfold, and giving fragments that differ only in H their own sizes, in place of one, moved some onsets by over 200 K, in several functionals alike. The model also assumes that H crowds only H, that bare metal atoms crowd only each other, that a co-reactant's own O, N, halogen, Si, B, Al or Zn species crowd only each other (but for O beside a halide or oxide precursor), and that all the rest crowd each other. In DFT's layers those groups do crowd each other. The assumption stands in for a real layer's defects and for reactions on top of it, so the groups' amounts can add up to more than a real face holds. One further run has a single group. Where a layer was calculated in two cells, and its lone fragment binds more strongly in the wider one than in the narrower, that gain is left out, as is any smaller repulsion."}, "checks_against_measurements": ["This model missed our pass mark against published processes (70% of each outcome right, and temperatures within 50 K, better than guessing their median and 75% in order). So did an earlier version, whose cases guided its changes. It ran at its own doses, on flat faces, and is fitted to no case, but wasn't built blind to any. Growth counted, self-limited or not, at any temperature that the paper tried, unless one foreign solid stayed favoured. The figures are rev-vdW-DF2's. Its new cases are too few for a pass. Of 6 processes that grew the metal, it grew it in 3, but all of those are just old cases with one more dose. In 6 that grew an oxide or a nitride, it grew no metal, but nothing else either. For 7 precursors, its temperatures of decomposition were a mean 219 K from the published ones (42% of the absolute temperature; +162 K with its sign), or 120 K (23%; +40 K) if their carbon can become graphite, against 85 K for guessing their median. Many of the published ones are only upper bounds, and one is disputed. On the old cases, which are no test of the changes, it grew the metal in 19 of the 24 that did (RPBE in 4, and rev-vdW-DF2 in 2 if every adsorbate crowds every other), and wrongly in 3 of the 11 that didn't. It was off by 78 K (16%; +58 K) in 18 lowest reported temperatures of growth, against 47 K for guessing, and by 267 K (50%; +255 K) in 8 of decomposition, or 126 K (24%; +37 K) with graphite, against 86 K. Temperatures outside 50 to 650 °C count as those ends, and without graphite 9 of the 15 precursors didn't decompose below 650 °C. Most of the processes that grew the metal burn the ligands of Ru, Rh or Ir, and none confirms the model's growth from a chloride, or of a silicide or an aluminide.", "The model also missed our pass mark on published processes for Co, Cu, Ni, Pt, W and four nitrides, with no silicide or aluminide among them. They were listed beforehand, but the model was then changed after runs on closely related cycles, and a few weren't calculated. In rev-vdW-DF2 it grew the metal in 13 of 15 that did (7 if every adsorbate crowds every other, and 4 in RPBE), though two of those were only a Cu precursor's own decomposition. The count stayed at 13 until more of nitrogen's steps were added, which made it 14, but that came after these results had been seen, so the gain is no test. It grew the metal in just 2 of 12 more that had been set aside as poorer tests. It grew a conducting nitride in 2 of 10 that did, and only from 450 °C. Of 28 that gave an oxide, another nitride or nothing, it wrongly grew the conductor in 11 (4 with that crowding), and nothing in 14. With O₂ or O₃ as the only co-reactant, all 12 processes of Co, Cu, Ni and W really gave oxides, but it gave the metal in 7. It was off by a mean 122 K (23% of the absolute temperature; +89 K with its sign) in 11 lowest reported temperatures of growth, most of all on the nitrides, against 79 K for guessing their median. In 11 temperatures of decomposition, many only bounds and none on Cu or Ni, it was off by 264 K (51%; +264 K), or 135 K (26%; +84 K) with graphite, against 66 K. Those figures count as 650 °C the 2 that didn't grow below that, and the 7 that didn't decompose (1 with graphite).", "Against the tabulated enthalpies of 26 whole reactions of 12 precursors (halides, carbonyls and RuO₄), for each molecule of precursor, the mean absolute error was 1.57 eV (47% of the mean size) in rev-vdW-DF2, 1.59 (47%) in r²SCAN+rVV10, 1.94 (57%) in optB88-vdW and 1.76 (52%) in RPBE. Every one was too far uphill in every method, so the methods' spread doesn't show this error. VASP repeated three of them in all but RPBE, and was a further 0.05 to 0.36 eV uphill (2% to 13% of the error). In rev-vdW-DF2, 93 differences between them of over 0.3 eV (5.1 on average) were 15% off, and 95% had the right sign. So rev-vdW-DF2 missed our pass mark (0.5 eV and 15%). For 3 that burn two precursors' ligands, the mean absolute error was 5.53 eV (8.9% of the mean size) in rev-vdW-DF2, 4.46 (7.1%) in r²SCAN+rVV10, 5.67 (9.1%) in optB88-vdW and 4.88 (7.8%) in RPBE. So rev-vdW-DF2 missed our pass mark (the same).", "Against 15 barriers of small molecules on Ru, Rh, Ir and NiAl, derived from measurements (three are those of functionals that match molecular beams, one of them RPBE), the mean absolute error was 0.41 eV (46% of the mean size) in rev-vdW-DF2, 0.50 (55%) in r²SCAN+rVV10, 0.35 (39%) in optB88-vdW and 0.16 (18%) in RPBE. On average rev-vdW-DF2 put the 7 from the gas 0.56 eV (77%) too low, the 5 splittings on the surface 0.29 eV (31%) too low and the 3 recombinations 0.28 eV (22%) too high. In rev-vdW-DF2, 29 differences between them of over 0.2 eV (0.87 on average) were 58% off, and 86% had the right sign. So rev-vdW-DF2 missed our pass mark (0.2 eV and 25%, with differences under 50% off and 85% right in sign). RPBE met it. Trends between faces are barely tested. No measured case had a halogen, a precursor or a large ligand, or was on Mo or a silicide.", "Against 9 binding energies of H, O and small molecules on Ru, Rh and Ir, derived from measurements, the mean absolute error was 0.33 eV (29% of the mean size) in rev-vdW-DF2, 0.49 (43%) in r²SCAN+rVV10, 0.33 (29%) in optB88-vdW and 0.29 (25%) in RPBE. In rev-vdW-DF2, all of them were too strong. RPBE's error is mostly that of NH₃ and two alkanes, which it binds too weakly or not at all. In rev-vdW-DF2, 7 differences between them of over 0.2 eV (0.61 on average) were 25% off, and 100% had the right sign. So rev-vdW-DF2 missed our pass mark (0.2 eV and 25%, with differences under 50% off and 85% right in sign). Trends between faces are barely tested. No measured case had a halogen, a precursor or a large ligand, or was on Mo or a compound."], "this_network": {"fragments": 49, "steps": {"with a saddle": 61, "with no saddle on their lowest proposed path": 1, "with an estimated top": 3}, "layers": 10}, "how_steps_are_given": "Each functional's list is the reaction energy and the barrier (electronic, in eV), and log10 of the rate constant per second at 200, 300 and 400 °C. All are for the bare face, and count from reactants that lie apart, so crowding changes them. A rate is the constant times each reactant's coverage, and a landing's is for one site at its dose's pressure. The bonds and the prefactor are rev-vdW-DF2's, and the prefactor goes with the electronic barrier at 300 °C. The lists of fastest steps rank only scissions, chosen transfers and desorption, and not additions or most other reverse steps, which may be faster.", "cycle": {"simulation": "rev-vdW-DF2's at 225 °C", "outcome": "self-limited growth", "its last cycle's balance for each Cu atom, to two figures, without traces but with side reactions, which an endless supply of gas can make huge": "Cu(P(CH3)3)Cp(g) + 0.5 H2(g) → Cu(s) + CpH(g) + P(CH3)3(g)", "route": "One closed route along that cycle's net flows, for one unit of Cu. Others run beside it, so its net reaction needn't be the balance.", "net": {"reaction": "Cu(P(CH3)3)Cp(g) + 1/2 H2(g) → Cu(s) + CpH(g) + P(CH3)3(g)", "agreement": "The functionals agree on the sign at 300 °C, where they differ by up to 0.07 eV, or 10% of its mean size.", "by_other_methods": {"about": "Enthalpy at 298 K, partly from measurement. The gases and the solid's free atoms are in each method, in Gaussians, with rev-vdW-DF2's vibrations. The atoms condense by their elements' measured enthalpies of sublimation (CRC Handbook, 2000), and a compound forms from its elements in rev-vdW-DF2. It has no spin–orbit coupling, whose lowering of a heavy atom would put deposition further downhill. No rate or simulation uses it. Against the tabulated enthalpies of 12 reductions of gaseous halides and oxides by H₂, the mean absolute error was 0.46 eV (20% of the mean size) in ωB97M-V, 0.55 (23%) in ωB97M(2) and 0.35 (15%) in CCSD(T). So ωB97M-V missed our pass mark (0.5 eV and 15%). On the 26 reactions by which the slabs' methods were checked, the mean absolute error was 0.72 eV (21% of the mean size) in ωB97M-V, 0.85 (25%) in ωB97M(2) and 0.32 (9.4%) in CCSD(T). On the 3 that burn ligands, the mean absolute error was 1.68 eV (2.7% of the mean size) in ωB97M-V, 1.68 (2.7%) in ωB97M(2) and 0.32 (2.1%) in CCSD(T) (on the 1 that gave a value). No scored case had Rh or Ir.", "enthalpy_at_25_°C_eV": {"CCSD(T)": 0.26, "ωB97M-V": -0.25, "ωB97M(2)": 0.28}}}, "doses": [{"dose": "Cu(P(CH3)3)Cp", "sum": "Cu(P(CH3)3)Cp(g) → Cu(s) + P(CH3)3(g) + (Cp)*", "steps": [{"step": "Cu(P(CH3)3)Cp(g) → Cu(P(CH3)3)(Cp)*", "rev-vdW-DF2": [-1.71, 0.0, 3.8, 3.7, 3.7], "r²SCAN+rVV10": [-2.17, 0.0, 3.8, 3.7, 3.7], "optB88-vdW": [-1.86, 0.0, 3.8, 3.7, 3.7], "RPBE": [0.12, 0.12, -2.1, -1.7, -1.4]}, {"step": "Cu(P(CH3)3)(Cp)* → Cu(P(CH3)3)* + (Cp)*", "note": "Its lowest proposed path had no saddle. Any further barrier is the height of a pose on that path over the lowest one.", "rev-vdW-DF2": [-0.26, 0.03, 11.6, 11.7, 11.7], "r²SCAN+rVV10": [-0.29, 0.0, 12.2, 12.2, 12.1], "optB88-vdW": [-0.21, 0.09, 11.0, 11.2, 11.3], "RPBE": [-0.36, 0.08, 11.2, 11.3, 11.4], "log10_prefactor": 12.0}, {"step": "Cu(P(CH3)3)* → Cu* + P(CH3)3*", "rev-vdW-DF2": [0.17, 0.7, 5.1, 6.4, 7.3], "r²SCAN+rVV10": [0.14, 0.63, 5.8, 6.9, 7.7], "optB88-vdW": [0.17, 0.71, 5.0, 6.3, 7.2], "RPBE": [0.54, 1.05, 1.4, 3.3, 4.6], "bonds_at_the_saddle": "Cu–P 2.43 Å", "log10_prefactor": 12.5}, {"step": "P(CH3)3* → P(CH3)3(g)", "rev-vdW-DF2": [1.46, 1.46, 1.7, 4.2, 6.0], "r²SCAN+rVV10": [1.77, 1.77, -1.5, 1.5, 3.7], "optB88-vdW": [1.51, 1.51, 1.2, 3.8, 5.6], "RPBE": [0.48, 0.48, 12.2, 12.8, 13.1], "log10_prefactor": 17.1}, {"step": "Cu* → Cu(s)"}]}, {"dose": "H2", "sum": "(Cp)* + 1/2 H2(g) → CpH(g)", "steps": [{"step": "H2(g) → H2*", "times": "1/2", "rev-vdW-DF2": [-0.04, 0.0, 5.8, 5.7, 5.7], "r²SCAN+rVV10": [-0.05, 0.0, 5.8, 5.7, 5.7], "optB88-vdW": [-0.05, 0.0, 5.8, 5.7, 5.7], "RPBE": [0.02, 0.02, 5.8, 5.7, 5.7]}, {"step": "H2* → 2 H*", "times": "1/2", "rev-vdW-DF2": [-0.37, 0.55, 4.8, 5.6, 6.2], "r²SCAN+rVV10": [-0.67, 0.33, 7.1, 7.5, 7.7], "optB88-vdW": [-0.27, 0.67, 3.5, 4.6, 5.3], "RPBE": [-0.19, 0.75, 2.7, 3.9, 4.7], "bonds_at_the_saddle": "H–H 1.00 Å", "log10_prefactor": 10.4}, {"step": "(Cp)* + H* → CpH*", "rev-vdW-DF2": [0.39, 1.02, 2.5, 4.4, 5.7], "r²SCAN+rVV10": [0.57, 1.14, 1.2, 3.3, 4.8], "optB88-vdW": [0.33, 1.05, 2.2, 4.1, 5.5], "RPBE": [0.25, 1.02, 2.5, 4.4, 5.7], "bonds_at_the_saddle": "C–H 1.50 Å", "log10_prefactor": 13.3}, {"step": "CpH* → CpH(g)", "rev-vdW-DF2": [0.61, 0.61, 10.7, 11.7, 12.4], "r²SCAN+rVV10": [0.98, 0.98, 6.8, 8.4, 9.6], "optB88-vdW": [0.6, 0.6, 10.9, 11.8, 12.5], "RPBE": [-0.63, 0.0, 13.0, 13.1, 13.1], "log10_prefactor": 17.1}]}]}, "competing_reactions": {"fastest_steps_of_each_reactant_and_ligand": {"Cu(P(CH3)3)(Cp)*": [{"step": "Cu(P(CH3)3)(Cp)* → Cu(P(CH3)3)* + (Cp)*", "values": "as above"}, {"step": "Cu(P(CH3)3)(Cp)* → Cu(Cp)* + P(CH3)3*", "rev-vdW-DF2": [-0.28, 0.41, 7.3, 8.1, 8.7], "r²SCAN+rVV10": [-0.3, 0.43, 7.0, 7.9, 8.4], "optB88-vdW": [-0.25, 0.4, 7.4, 8.2, 8.7], "RPBE": [-0.58, 0.52, 6.2, 7.1, 7.8], "bonds_at_the_saddle": "Cu–P 2.50 Å", "log10_prefactor": 11.7}, {"step": "Cu(P(CH3)3)(Cp)* + H* → Cu(P(CH3)3)* + CpH*", "note": "Its top isn't a converged saddle, but is held where a learned potential's was.", "rev-vdW-DF2": [0.13, 0.69, 6.2, 7.5, 8.4], "r²SCAN+rVV10": [0.29, 0.81, 4.9, 6.4, 7.5], "optB88-vdW": [0.13, 0.73, 5.8, 7.2, 8.1], "RPBE": [-0.1, 0.68, 6.4, 7.6, 8.5], "log10_prefactor": 13.6}, {"step": "Cu(P(CH3)3)(Cp)* → Cu(P(CH3)3)Cp(g)", "rev-vdW-DF2": [1.71, 1.71, -0.7, 2.4, 4.6], "r²SCAN+rVV10": [2.17, 2.17, -5.5, -1.6, 1.2], "optB88-vdW": [1.86, 1.86, -2.2, 1.1, 3.5], "RPBE": [-0.12, 0.0, 13.0, 13.1, 13.1], "log10_prefactor": 17.5}], "H2*": [{"step": "H2* → H2(g)", "rev-vdW-DF2": [0.04, 0.04, 11.2, 11.1, 11.0], "r²SCAN+rVV10": [0.05, 0.05, 11.1, 11.1, 11.0], "optB88-vdW": [0.05, 0.05, 11.1, 11.0, 11.0], "RPBE": [-0.02, 0.0, 11.9, 11.6, 11.5], "log10_prefactor": 11.4}, {"step": "H2* → 2 H*", "values": "as above"}], "P(CH3)3*": [{"step": "P(CH3)3* → P(CH3)3(g)", "values": "as above"}, {"step": "P(CH3)3* → P(CH3)2* + CH3*", "rev-vdW-DF2": [0.85, 1.66, -4.4, -1.4, 0.7], "r²SCAN+rVV10": [0.63, 1.66, -4.4, -1.4, 0.8], "optB88-vdW": [0.95, 1.71, -4.9, -1.8, 0.4], "RPBE": [1.01, 1.84, -6.2, -2.9, -0.5], "bonds_at_the_saddle": "C–P 2.58 Å", "log10_prefactor": 13.3}], "(Cp)*": [{"step": "(Cp)* → cyclo[CCHCHCHCH]* + H*", "rev-vdW-DF2": [1.16, 1.86, -5.2, -2.1, 0.2], "r²SCAN+rVV10": [1.08, 1.89, -5.5, -2.3, 0.0], "optB88-vdW": [1.2, 1.93, -5.9, -2.6, -0.3], "RPBE": [1.2, 1.89, -5.5, -2.3, 0.0], "bonds_at_the_saddle": "C–H 1.81 Å", "log10_prefactor": 14.3}, {"step": "(Cp)* → CHCHCHCHCH*", "rev-vdW-DF2": [1.5, 1.93, -7.5, -4.0, -1.6], "r²SCAN+rVV10": [1.31, 1.86, -6.7, -3.4, -1.1], "optB88-vdW": [1.56, 2.01, -8.3, -4.7, -2.2], "RPBE": [1.61, 2.07, -9.0, -5.3, -2.7], "bonds_at_the_saddle": "C–C 2.40 Å", "log10_prefactor": 12.9}]}, "the_precursor_alone": {"about": "One dose and purge of the precursor on the clean face at 400 °C, in rev-vdW-DF2's simulation.", "gases_given_off_less_taken_up_per_nm2": {"Cu(P(CH3)3)Cp(g)": -4.4, "P(CH3)3(g)": 4.4, "CpH(g)": 1.5, "C2H2(g)": 0.018}, "left_on_each_nm2": {"(Cp)*": 1.7, "cyclo[CCHCHCHCH]*": 0.53, "Cu(cyclo[CCHCHCHCH])*": 0.43, "CHCCHCHC*": 0.19, "C2*": 0.088}, "one_of_its_routes": "Cu(P(CH3)3)Cp(g) → Cu(s) + P(CH3)3(g) + (Cp)*", "steps": [{"step": "Cu(P(CH3)3)Cp(g) → Cu(P(CH3)3)(Cp)*", "values": "as above"}, {"step": "Cu(P(CH3)3)(Cp)* → Cu(P(CH3)3)* + (Cp)*", "values": "as above"}, {"step": "Cu(P(CH3)3)* → Cu* + P(CH3)3*", "values": "as above"}, {"step": "P(CH3)3* → P(CH3)3(g)", "values": "as above"}, {"step": "Cu* → Cu(s)", "values": "as above"}]}, "by_thermodynamics": {"about": "Each reactant's most favourable overall reaction by itself or with the film, whatever its rate, among the calculated solids and this network's gases, by rev-vdW-DF2's free energy at 300 °C.", "Cu(P(CH3)3)Cp": {"reaction": "2 Cu(s) + Cu(P(CH3)3)Cp(g) → Cu3P(s) + 9/2 C(s) + 7/2 CH4(g)", "agreement": "The functionals agree on the sign at 300 °C, where they differ by up to 0.92 eV, or 18% of its mean size."}, "H2": "none"}, "decomposition_in_the_gas": {"method": "Single points in Gaussian bases in our DFT code, on PBE0-D3(BJ) structures, for the single steps that a search with the learned potential OrbMol-v2 found likeliest. Saddles have transition-state theory's rates, and bonds that break without one a ceiling, from rejoining at every collision. The rates are for 10 Pa of the vapour in 100 Pa of N2, and are forward ones alone, so less is lost where the products rejoin. Surfaces, chains and routes of several steps aren't counted, and can be far faster. Against 5 measured rates of silanes' and aluminium alkyls' eliminations at high pressure, the rates were off by a mean factor of 18.1 in ωB97M-V, 19.8 in PBE0-D3(BJ) and 86.0 in r²SCAN-D4. As free-energy barriers, in ωB97M-V, 8 differences between them of over 0.2 eV (0.68 on average) were 29% off, and 100% had the right sign. So ωB97M-V missed our pass mark (tenfold, with differences under 50% off and 85% right in sign). No transition metal's rate was checked, nor the slowing at low pressure. These rates aren't in the simulation.", "Cu(P(CH3)3)Cp": {"fastest_at_400_°C": "Cu(P(CH3)3)Cp → CuCp + P(CH3)3", "doubts": ["Some of these results are doubtful; see the notes after them."], "log10 of a ceiling on the calculated channels' forward rate per second at 200, 300 and 400 °C": {"ωB97M-V": [-5.2, -1.2, 1.6], "PBE0-D3(BJ)": [-7.0, -2.7, 0.3], "r²SCAN-D4": [-10.7, -5.7, -2.3], "ωB97M(2)": [-9.4, -4.7, -1.4], "CCSD(T)": [-8.1, -3.6, -0.4]}, "notes_on_the_results": {"doubts": ["ωB97M-V's energy of Cu(P(CH3)3)Cp → CuCp + P(CH3)3 is 26 kJ/mol below CCSD(T)'s 240 (both electronic), so the main value is unsure."]}}, "H2": {"fastest_at_400_°C": "H2 → 2 H", "log10 of a ceiling on the calculated channels' forward rate per second at 200, 300 and 400 °C": {"ωB97M-V": [-39.8, -31.6, -25.8], "PBE0-D3(BJ)": [-38.0, -30.1, -24.5], "r²SCAN-D4": [-39.4, -31.3, -25.6], "ωB97M(2)": [-39.8, -31.6, -25.8], "CCSD(T)": [-40.2, -31.9, -26.1]}}}}, "simulated_growth": {"about": "Simulated every 25 °C. Growth is the metal's atoms a nm² in the last cycle, and counts from 0.15. It's unlimited, as in chemical vapour deposition, if it's over 30 or if a dose of the precursor by itself still deposits over a quarter as much after 200 to 1,900 s of it, on the shared steps, which lack any traps or routes that this cycle's add. That deposit may then still be changing, by tenfold or more. What one reactant deposits otherwise is named at about that share, and etching is a net loss of the metal. Such rates assume an endless supply of gas. Self-limited growth needn't be saturated, since the cycle may clear the residues that stop a reactant by itself. A window is where growth is self-limited, the metal's share of the deposit is within 9 at.% of the film's, the precursor doesn't go on depositing with its residues, and no foreign solid is named. One is named only if it's favoured at the end of every dose (in unlimited growth, of the precursor's), among the elements and the incomplete set of compounds, nearly all binary, that were calculated. The face also has to hold over one atom a nm² of each of its foreign elements, even if only in whole ligands, so a solid may be favoured within a window too. Of several, the one that gains most for each of its atoms is named, though another may be more stable. All four functionals put every checked deposition from a halide, a carbonyl or RuO4 too far uphill, by about half of its enthalpy's mean size, so a lack of growth, or etching, may be false even where they agree.", "doubt": "As the precursor lands, a ligand already lets go of much of its hold on the metal, so its binding includes that, and its first barriers aren't those of the whole molecule. Whether a search finds such a form is partly chance, and can make similar precursors' binding differ by over 2 eV. The precursor's carbon has no sink in the model's main runs, so any that stays shuts the face, and limits the growth by assumption. A lack of deposition by the precursor alone, or a window's upper end, is therefore no sign that it's stable. In the other limit, if its carbon can also become graphite with no barrier, which may be too easy, the precursor alone first goes on depositing at 400 °C in rev-vdW-DF2. Only bare C atoms and chains become graphite, so any other fragments can jam the face, and delay that by over 100 K.", "rev-vdW-DF2": {"outcomes": {"50 to 650 °C": "self-limited growth"}, "°C": [100, 150, 200, 250, 300, 350, 400], "Cu in a cycle": [0.47, 1.9, 3.2, 3.2, 3.2, 3.5, 4.4], "Cu from the precursor alone, with no sink for its carbon": [0, 0, 0, 0, 0.016, 0.029, 0.028], "Cu from the precursor alone, if its residues can form solids, and its carbon graphite, with no barrier": [0, 0, 0, 0, 0.016, 0.028, 0.22], "C left in broken ligands by its first dose": [0, 0, 0, 0.043, 0.81, 3.0, 6.0]}, "r²SCAN+rVV10": {"outcomes": {"50 to 650 °C": "self-limited growth"}, "°C": [100, 150, 200, 250, 300, 350, 400], "Cu in a cycle": [0.81, 2.2, 2.6, 3.3, 3.3, 3.7, 4.8], "Cu from the precursor alone, with no sink for its carbon": [0, 0, 0, 0, 0.015, 0.024, 0.027], "Cu from the precursor alone, if its residues can form solids, and its carbon graphite, with no barrier": [0, 0, 0, 0, 0.016, 0.02, 0.65], "C left in broken ligands by its first dose": [0, 0, 0, 0.035, 0.71, 2.8, 5.6]}, "optB88-vdW": {"outcomes": {"50 to 100 °C": "no growth of Cu", "125 to 650 °C": "self-limited growth"}, "°C": [100, 150, 200, 250, 300, 350, 400], "Cu in a cycle": [0.13, 0.59, 2.2, 3.3, 3.4, 3.6, 4.3], "Cu from the precursor alone, with no sink for its carbon": [0, 0, 0, 0, 0.0084, 0.028, 0.026], "Cu from the precursor alone, if its residues can form solids, and its carbon graphite, with no barrier": [0, 0, 0, 0, 0.0084, 0.024, 0.15], "C left in broken ligands by its first dose": [0, 0, 0, 0.014, 0.3, 2.2, 5.8], "at_100_°C_where_the_cycles_give_no_growth": {"left_on_each_nm2": {"(Cp)*": 3.2}, "most_limiting_step": "H2* → 2 H*, in the dose and purge of H2. Its barrier on the bare face is 0.67 eV. Made ten times faster both ways, it raises the growth a few cycles later from 0.13 to 0.33, the most of 5 tried that pile up no residue. Over the last 20 of 200 more cycles the mean growth is 0.33 with that haste, and 0.13 without."}}, "RPBE": {"outcomes": {"50 to 650 °C": "no growth of Cu"}, "°C": [100, 150, 200, 250, 300, 350, 400], "Cu in a cycle": [0, 0, 0, 0, 0, 0.0059, 0.0098], "Cu from the precursor alone, with no sink for its carbon": [0, 0, 0, 0, 0, 0, 0], "Cu from the precursor alone, if its residues can form solids, and its carbon graphite, with no barrier": [0, 0, 0, 0, 0, 0, 0], "C left in broken ligands by its first dose": [0, 0, 0, 0, 0, 0, 0], "at_400_°C_where_the_cycles_give_no_growth": {"left_on_each_nm2": {}, "most_limiting_step": "Cu(P(CH3)3)* → Cu* + P(CH3)3*, in the dose and purge of Cu(P(CH3)3)Cp. Its barrier on the bare face is 1.05 eV. Made ten times faster both ways, it raises the growth a few cycles later from 0.0098 to 0.017, the most of 5 tried that pile up no residue. Over the last 20 of 200 more cycles the mean growth is 0.017 with that haste, and 0.0098 without. It makes a bare adatom, which real growth may not need."}}, "rev-vdW-DF2, if every adsorbate crowds every other": {"50 to 150 °C": "no growth of Cu", "175 to 650 °C": "self-limited growth"}}, "one_simulated_cycle": {"about": "Cycle 21 of rev-vdW-DF2's simulation at 225 °C, on each nm². Only the largest amounts are given.", "doses": [{"dose": "Cu(P(CH3)3)Cp", "gases_given_off_less_taken_up": {"Cu(P(CH3)3)Cp(g)": -3.2, "P(CH3)3(g)": 3.2}, "left_after_its_purge": {"(Cp)*": 3.2}}, {"dose": "H2", "gases_given_off_less_taken_up": {"CpH(g)": 3.2, "H2(g)": -1.6}, "left_after_its_purge": {}}]}, "simulated_window_up_to_400_°C": {"rev-vdW-DF2": "50 to 400 °C", "r²SCAN+rVV10": "50 to 400 °C", "optB88-vdW": "125 to 400 °C", "RPBE": "none", "agreement": "The functionals disagree on whether there is one.", "rev-vdW-DF2, if every adsorbate crowds every other": "175 to 400 °C", "what the precursor's own deposition leaves of each window if its carbon can also become graphite with no barrier": {"rev-vdW-DF2": "50 to 400 °C", "r²SCAN+rVV10": "50 to 400 °C", "optB88-vdW": "125 to 400 °C"}, "caveat": "Within rev-vdW-DF2's window, a long dose of the precursor by itself favours solid C. It might go on decomposing on that solid, which the model can't show, so a real window may end far lower.", "solids_within_a_cycle": "At 225 °C rev-vdW-DF2 favours solid C after Cu(P(CH3)3)Cp, by 1.22 eV an atom. The model keeps such atoms on top, for another dose to remove, so a real film may be less pure, or that solid."}}